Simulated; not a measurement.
{"formula": "V3S", "space_group": "I-42m", "property": "relaxed structure and formation energy", "method": {"name": "r²SCAN", "program": "dft", "known_error": "On compounds other than oxides and halides in our tests, it missed measured formation enthalpies by 0.06 eV per atom and volumes by 1.6% on average. Its competing phases and elements may have used any of our builds. Put on one zero, their energies agreed within 0.13 meV per atom in nine of ten, but about one magnetic run in fifty ended in another state."}, "notes": ["A learned potential took the relaxation's first steps, and DFT finished it. No distortion of lower symmetry was looked for, except any that an order of spins or orbitals brings, so the crystal may be unstable against one.", "The hull is built from a list of measured and predicted phases of these elements, in the same method. Most of those were relaxed by a learned potential and then loosely by DFT, which in a few left the potential's cell as it was.", "In our tests the cohesive energies of 22 transition metals missed by 0.4 eV per atom on average, and a compound carries its elements' errors in proportion.", "The states at the Fermi level are averaged over about 0.1 eV.", "A label such as V1 counts that element's sites, in the structure's order.", "The formation energy is relative to bcc V and orthorhombic S₈.", "A real form can lie above another if it is made at high pressure or temperature. DFT can also misrank two forms, as r²SCAN puts rutile above anatase, and hcp Co above bcc."], "structure": {"cell": {"a": 9.399, "c": 4.523}, "sites": [["V", "8f", 0.3578, 0, 0], ["V", "8i", 0.0914, 0.0914, 0.2381], ["V", "8i", 0.2001, 0.2001, 0.7403], ["S", "8g", 0.2882, 0, 0.5]], "relaxed_in": "r²SCAN", "before_relaxation": {"source": "a measured one from the Crystallography Open Database", "space_group": "I-42m", "cell": {"a": 9.47, "c": 4.589}, "sites": [["V", "8f", 0.355, 0, 0], ["V", "8i", 0.0932, 0.0932, 0.25], ["V", "8i", 0.2, 0.2, 0.75], ["S", "8g", 0.2851, 0, 0.5]]}}, "values": {"formation_energy_eV_per_atom": -0.616, "energy_above_hull_meV_per_atom": 43, "cohesive_energy_eV_per_atom": 4.86, "band_gap_eV": 0.0, "states_at_fermi_level_per_eV_per_atom": 0.76, "unenhanced_sommerfeld_coefficient_mJ_per_K2_per_mol_of_atoms": 1.79, "density_g_per_cm3": 6.15, "volume_Å3_per_atom": 12.49, "magnetic_order": "none", "dimensions_of_bonding": 3, "is_polar": false, "nearest_neighbours_Å": {"V–S": 2.32}, "neighbours": {"V1": "4 S (2 at 2.35 and 2 at 2.40 Å) and 11 V at 2.67 to 3.07 Å", "V2": "2 S at 2.36 Å and 12 V at 2.43 to 2.93 Å", "V3": "2 S at 2.32 Å (111° apart) and 11 V at 2.62 to 3.07 Å [2 more S at 3.06 Å]", "S": "8 V at 2.32 to 2.40 Å"}, "lowest_mixture_of_other_formulas": [{"formula": "VS", "space_group": "P6_3/mmc", "share_of_atoms": 0.5, "formation_energy_eV_per_atom": -1.319, "structure_is_from": "the Materials Project"}, {"formula": "V", "share_of_atoms": 0.5}], "energy_above_that_mixture_meV_per_atom": 43}, "measured": ["Measured at an unlisted temperature: a = 9.470 Å and c = 4.589 Å (Pedersen and Grønvold, Acta Crystallographica 12, 1022, 1959; COD 2310928). The relaxed volume is 2.9% smaller. In the measured cell, the relaxed fractional coordinates put every atom within 0.06 Å of its measured place.", "Measured: volume 12.86 Å³/atom (diffraction)."], "notes_on_the_results": {"notes": ["Through its 4 S, V1 shares edges with 5 V, and corners with 18 V (V–S–V 70 to 149°). Through their 2 S, V2 and V3 each share an edge with 1 V, and corners with 12 V (V–S–V 70 to 149°).", "Another structure of this formula, one from the Materials Project in space group P4_2/nbc, lies 12 meV per atom below the crystal. That structure has a formation energy of −0.628 eV per atom and 12.4 Å³ per atom, and is listed with 32 atoms in its primitive cell. On its own mesh of k-points, that structure's gap is zero in r²SCAN. The Materials Project or the COD lists a sample in that space group.", "The relaxed crystal is itself among the listed phases, one from the Materials Project, and the Materials Project or the COD lists a sample in its space group.", "No lower state came from starting with parallel or opposed spins."]}, "run_times": {"relaxation_and_ground_state": ["r²SCAN single point, 9 runs (16 atoms): from 8 s (160 k-points, light settings) to 33 s (160 k-points, spin-polarised, light settings) on 4 vCPUs (AMD EPYC), summing to 3.4 min.", "r²SCAN single point, 10 runs: from 16 s (16 atoms, 648 k-points) to 80 s (32 atoms, 96 k-points, spin-polarised, light settings) on 16 vCPUs (AMD EPYC), summing to 5.6 min.", "r²SCAN relaxation (16 atoms, 192 k-points, 6 steps): 14 s on 16 vCPUs (AMD EPYC).", "r²SCAN single point with band energies (16 atoms, 320 k-points, bands at 129 k-points): 20 s on 16 vCPUs (AMD EPYC).", "Together these used 1.9 vCPU-hours."]}}